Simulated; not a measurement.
{"material": "amorphous SiO₂/largely crystalline HfO₂ with an oxide layer of 75% Ca and 25% La", "family": "dipole layers between amorphous silica and largely crystalline hafnia", "design": {"dopant": "La", "codopant": "Ca", "share": 75}, "added_cations_1e14_per_cm2": {"Ca": 5.44, "La": 1.81}, "method": "Learned potentials made this structure. NEP89 quenched the two films, and PET-MAD relaxed them, and then, with every mass set to 25 u, melted the middle of the stack at 5000 K, held it at 3200 K for 4.5 ps, cooled it to 1400 K in 9 ps and then to 100 K, and relaxed it. r²SCAN at 500 eV (PAW, Γ point, dipole correction) then relaxed it for up to 12 steps, towards 0.12 eV/Å. Atoms tagged 0 stayed where the potentials put them, and those tagged 2 moved as one body. The undoped stacks' and crystalline oxides' values were calculated beforehand in the DFT code, with the same PAW files. A threshold shift is the vacuum step of a blank, which is the same stack with a layer of HfO₂, less this stack's.", "check_against_measurements": "This method missed its check: for six elements, differences between mean shifts were 0.32 V off, where 0.25 was allowed and predicting no change gives 0.44. That supports a large change's direction, and not its size. The other quantities are unchecked. No measured shift was compared for Ca.", "limits": "There is no silicon channel, gate metal or fixed charge, and the layer was put at the interface by hand. The potentials have no explicit long-range electrostatics. PET-MAD's energies favour large dipoles more than r²SCAN's do, so it probably exaggerates differences between layers. The slab's free faces can set its gap. The melt's height is fixed by an assumed volume for each oxide, which the added thickness mostly repeats.", "note": "This is one small glass. Its step scatters from glass to glass by 0.6 to 1.2 V, depending on the layer, so only the mean of many is a prediction. A state's shares are as the DFT code divides it among the atoms, and another division would give other shares.", "zero_of_the_shifts": "The blank only adds HfO₂ to HfO₂, which should shift nothing, yet its vacuum step lies 0.26 ± 0.05 V from that of the stack with no layer, for an unknown cause. So the zero of these shifts is unsure by about that much, and those from the blank were mostly more negative than the measured ones.", "threshold_shift_of_all_cells_V": {"mean": -0.811, "standard_error": 0.077, "cells": 128, "mean_from_the_stack_with_no_layer": -0.547}, "r2SCAN": {"vacuum_step_hafnia_less_silica_eV": -1.075, "slab_gap_eV": 4.019, "highest_filled_state_shares": {"Si": 0.0, "O": 0.94, "Hf": 0.05, "La": 0.0, "Ca": 0.0}, "lowest_empty_state_shares": {"Si": 0.0, "O": 0.41, "Hf": 0.58, "La": 0.0, "Ca": 0.0}, "threshold_shift_V": -0.344, "largest_force_left_eV_per_angstrom": 0.42, "dopants": {"Ca": {"effective_coordination_number": 5.1, "oxygen_bond_angstrom": 2.366, "share_of_its_oxygens_on_Si": 0.73, "share_of_its_oxygens_on_Hf": 0.5}, "La": {"effective_coordination_number": 5.6, "oxygen_bond_angstrom": 2.501, "share_of_its_oxygens_on_Si": 0.58, "share_of_its_oxygens_on_Hf": 0.5}}, "Si_O_Si_bridges": 39, "oxygens_on_one_Si": 18, "O_O_bonds": 0}, "structure_from_the_learned_potentials": {"cell_angstrom": [10.5, 10.5, 29.0], "elements": "Si O O Si Si Si Si O O Si Si O Si O O O O O O Si O O Si O O O O Si O Si O Si O O O O O O Si O O O Si O Si O Si Si O Si O Si Si O O Si O O O O O O O Si O Si O O O O O O O O O Hf Hf Hf O O O Hf O Hf O Hf O Hf Hf Hf O O O Hf O O Hf Hf O O Hf Hf O O O Hf O O Hf O O Hf O O O O O Hf Hf O O Hf O O Hf O O Hf Hf O O O O O O O O O O O Hf O O O O La O Ca Ca O O La Ca O O Ca Ca O O O Ca", "tags": "00011000001101010111011001100101111101110100111110001101111001001010101012121222221222212211211211212121112211121121212211221222211121121121112211111111111111111", "positions_angstrom": [[0.76, 0.581, 5.953], [4.452, 4.374, 8.119], [8.65, 3.185, 6.842], [4.559, 1.771, 16.458], [9.946, 5.242, 10.4], [4.683, 7.5, 6.652], [5.706, 1.906, 6.046], [0.191, 9.733, 6.66], [2.17, 0.05, 5.3], [8.631, 1.666, 6.253], [6.204, 7.254, 10.601], [5.275, 0.146, 12.288], [9.533, 9.768, 7.802], [7.704, 2.123, 13.198], [4.379, 6.017, 6.04], [1.808, 7.357, 9.387], [1.183, 1.844, 6.878], [2.758, 8.673, 12.829], [1.001, 5.073, 10.835], [9.25, 0.745, 17.36], [5.341, 3.475, 5.781], [3.814, 0.595, 17.406], [8.468, 1.076, 12.238], [3.704, 10.429, 7.556], [3.813, 7.754, 8.008], [0.921, 1.618, 14.16], [9.82, 6.902, 9.982], [9.352, 4.511, 7.446], [2.787, 3.875, 6.142], [2.257, 4.458, 11.681], [4.206, 8.718, 5.662], [0.859, 1.729, 12.597], [10.401, 9.454, 9.156], [9.949, 1.64, 11.805], [1.797, 2.966, 12.129], [5.53, 10.197, 9.555], [7.197, 1.58, 5.503], [6.793, 8.705, 11.128], [3.572, 3.444, 9.208], [9.001, 5.166, 11.677], [8.646, 0.603, 7.495], [3.519, 4.232, 10.62], [1.56, 3.396, 7.09], [2.054, 3.38, 8.635], [3.332, 7.948, 9.502], [3.409, 2.574, 15.618], [0.423, 8.071, 9.837], [2.08, 8.5, 14.38], [1.85, 0.496, 12.005], [7.62, 7.162, 7.801], [9.89, 1.242, 5.26], [4.726, 0.668, 8.586], [6.221, 10.287, 11.064], [5.729, 2.762, 16.923], [8.622, 8.436, 7.798], [2.07, 9.476, 11.603], [6.992, 6.832, 9.259], [4.005, 1.881, 9.465], [6.418, 6.3, 11.841], [9.582, 4.357, 9.042], [0.354, 4.46, 6.811], [2.976, 9.366, 10.259], [4.675, 0.869, 5.326], [4.265, 4.461, 6.495], [0.668, 8.646, 11.365], [3.661, 10.243, 5.93], [4.531, 7.332, 10.439], [8.454, 5.859, 7.217], [2.789, 5.321, 12.911], [5.608, 1.663, 7.663], [7.537, 0.756, 10.907], [6.298, 7.531, 6.914], [2.145, 5.28, 19.932], [6.538, 1.535, 23.738], [8.347, 6.866, 14.494], [5.1, 1.534, 22.212], [4.033, 10.291, 19.316], [10.356, 5.03, 22.208], [6.212, 10.283, 21.925], [8.983, 5.028, 23.676], [3.686, 6.79, 21.733], [10.35, 1.534, 22.209], [9.922, 4.984, 19.899], [5.098, 8.535, 22.218], [3.684, 10.287, 21.73], [7.686, 10.282, 23.31], [8.945, 3.274, 21.725], [3.291, 6.95, 19.488], [7.688, 6.782, 23.31], [7.689, 3.279, 23.308], [0.974, 3.307, 18.595], [7.6, 8.417, 19.802], [3.727, 8.539, 23.69], [0.968, 5.309, 18.04], [7.429, 5.93, 18.958], [8.938, 6.784, 21.725], [0.835, 10.243, 19.556], [7.047, 10.359, 19.814], [1.286, 8.534, 23.737], [5.678, 5.752, 16.982], [2.436, 6.784, 23.315], [9.339, 3.037, 19.319], [6.221, 3.282, 21.917], [2.451, 1.124, 19.722], [2.651, 6.251, 17.691], [5.91, 4.275, 18.391], [0.972, 3.282, 21.917], [6.544, 5.03, 23.738], [2.551, 3.209, 19.841], [4.293, 8.115, 17.715], [1.249, 4.574, 16.225], [2.437, 3.282, 23.311], [7.42, 3.275, 19.191], [2.4, 8.954, 19.423], [0.965, 6.784, 21.924], [4.027, 3.52, 18.693], [0.963, 10.285, 21.924], [9.029, 6.886, 19.581], [2.433, 10.285, 23.314], [8.979, 8.534, 23.68], [5.664, 8.469, 14.866], [6.172, 7.543, 18.566], [3.728, 1.534, 23.686], [3.694, 3.28, 21.729], [6.606, 6.802, 15.454], [6.213, 6.785, 21.926], [1.292, 5.031, 23.737], [10.35, 8.535, 22.21], [5.104, 5.031, 22.213], [10.152, 6.833, 17.895], [5.597, 5.461, 14.31], [4.912, 8.524, 20.156], [8.935, 10.285, 21.723], [4.984, 5.864, 19.573], [5.099, 0.634, 15.361], [6.539, 8.533, 23.74], [5.352, 1.137, 20.134], [3.149, 7.471, 15.051], [1.286, 1.537, 23.739], [5.973, 9.872, 18.276], [4.286, 9.262, 16.108], [10.361, 1.509, 20.188], [3.732, 5.033, 23.682], [8.978, 1.529, 23.683], [8.657, 10.441, 16.134], [3.43, 5.088, 15.664], [7.425, 7.816, 17.005], [7.121, 0.286, 14.591], [3.566, 1.08, 13.663], [9.469, 2.356, 17.29], [8.604, 10.099, 12.967], [9.042, 7.814, 12.626], [9.562, 8.267, 16.202], [0.513, 8.224, 14.327], [2.613, 9.877, 15.11], [1.133, 2.304, 16.268], [7.239, 4.413, 12.877], [10.295, 8.586, 20.124], [8.461, 0.663, 18.787], [0.242, 0.043, 17.661], [4.407, 6.872, 12.948]]}, "structure_after_r2SCAN": {"cell_angstrom": [10.5, 10.5, 29.0], "elements": "Si O O Si Si Si Si O O Si Si O Si O O O O O O Si O O Si O O O O Si O Si O Si O O O O O O Si O O O Si O Si O Si Si O Si O Si Si O O Si O O O O O O O Si O Si O O O O O O O O O Hf Hf Hf O O O Hf O Hf O Hf O Hf Hf Hf O O O Hf O O Hf Hf O O Hf Hf O O O Hf O O Hf O O Hf O O O O O Hf Hf O O Hf O O Hf O O Hf Hf O O O O O O O O O O O Hf O O O O La O Ca Ca O O La Ca O O Ca Ca O O O Ca", "tags": "00011000001101010111011001100101111101110100111110001101111001001010101012121222221222212211211211212121112211121121212211221222211121121121112211111111111111111", "positions_angstrom": [[0.76, 0.581, 5.953], [4.452, 4.374, 8.119], [8.65, 3.185, 6.842], [4.783, 0.906, 16.53], [9.971, 5.233, 10.38], [4.683, 7.5, 6.652], [5.706, 1.906, 6.046], [0.191, 9.733, 6.66], [2.17, 0.05, 5.3], [8.631, 1.666, 6.253], [6.137, 7.074, 10.587], [5.086, 0.014, 12.178], [9.533, 9.768, 7.802], [7.813, 1.897, 13.369], [4.379, 6.017, 6.04], [1.741, 7.307, 9.307], [1.183, 1.844, 6.878], [2.685, 8.268, 12.875], [1.024, 5.105, 10.844], [9.428, -0.32, 17.543], [5.341, 3.475, 5.781], [4.101, -0.287, 17.473], [8.431, 0.725, 12.437], [3.704, 10.429, 7.556], [3.813, 7.754, 8.008], [1.242, 1.547, 14.123], [9.775, 6.868, 9.95], [9.352, 4.511, 7.446], [2.787, 3.875, 6.142], [2.153, 4.227, 11.652], [4.206, 8.718, 5.662], [0.928, 1.464, 12.573], [10.389, 9.442, 9.162], [9.962, 1.121, 11.991], [1.515, 2.737, 11.751], [5.558, 10.178, 9.511], [7.197, 1.58, 5.503], [6.628, 8.537, 11.136], [3.571, 3.43, 9.208], [9.03, 5.1, 11.648], [8.646, 0.603, 7.495], [3.483, 4.156, 10.651], [1.56, 3.396, 7.09], [2.054, 3.38, 8.635], [3.298, 7.78, 9.499], [3.656, 1.857, 15.838], [0.38, 8.037, 9.827], [1.976, 8.051, 14.411], [1.962, 0.226, 12.108], [7.62, 7.162, 7.801], [9.89, 1.242, 5.26], [4.726, 0.668, 8.586], [6.136, 10.13, 11.071], [6.119, 1.737, 16.898], [8.622, 8.436, 7.798], [2.099, 9.206, 11.679], [6.978, 6.772, 9.24], [4.005, 1.871, 9.457], [6.408, 6.088, 11.796], [9.582, 4.357, 9.042], [0.354, 4.46, 6.811], [3.027, 9.148, 10.353], [4.675, 0.869, 5.326], [4.265, 4.461, 6.495], [0.636, 8.523, 11.376], [3.661, 10.243, 5.93], [4.467, 7.041, 10.387], [8.454, 5.859, 7.217], [2.678, 4.831, 13.038], [5.608, 1.663, 7.663], [7.521, 0.505, 11.079], [6.298, 7.531, 6.914], [2.407, 4.186, 20.026], [6.704, 0.407, 23.858], [8.271, 6.082, 14.346], [5.265, 0.406, 22.332], [4.278, 9.211, 19.326], [10.521, 3.901, 22.328], [6.378, 9.155, 22.045], [9.148, 3.9, 23.796], [3.852, 5.661, 21.852], [10.516, 0.405, 22.329], [10.117, 3.927, 20.013], [5.263, 7.407, 22.338], [3.85, 9.159, 21.849], [7.851, 9.154, 23.43], [9.11, 2.146, 21.844], [3.473, 5.908, 19.646], [7.854, 5.653, 23.43], [7.854, 2.15, 23.428], [1.205, 2.279, 18.681], [7.793, 7.362, 19.887], [3.892, 7.411, 23.81], [1.152, 4.333, 18.203], [7.596, 4.979, 18.864], [9.104, 5.656, 21.845], [1.058, 9.127, 19.717], [7.293, 9.321, 20.022], [1.452, 7.406, 23.857], [5.771, 4.759, 16.871], [2.601, 5.656, 23.434], [9.569, 1.956, 19.412], [6.387, 2.154, 22.036], [2.682, 0.038, 19.762], [2.778, 5.379, 17.814], [6.158, 3.356, 18.341], [1.137, 2.153, 22.037], [6.709, 3.902, 23.858], [2.82, 2.112, 19.897], [4.482, 7.394, 17.664], [1.36, 3.685, 16.369], [2.603, 2.153, 23.431], [7.698, 2.404, 19.172], [2.627, 7.889, 19.524], [1.13, 5.655, 22.044], [4.368, 2.443, 18.835], [1.128, 9.156, 22.043], [9.171, 5.81, 19.689], [2.599, 9.157, 23.434], [9.144, 7.405, 23.8], [5.549, 7.557, 14.799], [6.332, 6.635, 18.562], [3.894, 0.406, 23.806], [3.859, 2.152, 21.848], [6.591, 5.978, 15.402], [6.379, 5.656, 22.046], [1.457, 3.903, 23.857], [10.515, 7.406, 22.33], [5.27, 3.903, 22.333], [10.284, 5.808, 18.009], [5.507, 4.779, 14.163], [5.07, 7.426, 20.246], [9.1, 9.156, 21.843], [5.18, 4.928, 19.469], [5.239, -0.178, 15.33], [6.704, 7.405, 23.86], [5.552, 0.032, 20.276], [2.972, 6.946, 15.093], [1.451, 0.409, 23.858], [6.256, 8.856, 18.483], [4.292, 8.488, 16.026], [10.595, 0.408, 20.306], [3.897, 3.904, 23.802], [9.144, 0.4, 23.803], [8.734, 9.483, 16.306], [3.389, 4.422, 15.597], [7.496, 6.895, 16.95], [7.466, 0.429, 15.158], [3.649, 0.603, 13.767], [9.733, 1.271, 17.362], [8.431, 9.802, 13.246], [8.92, 7.52, 12.742], [9.626, 7.313, 16.331], [0.41, 7.753, 14.345], [2.539, 9.385, 15.194], [1.359, 1.432, 16.346], [7.34, 4.142, 12.777], [10.496, 7.468, 20.26], [8.608, -0.216, 18.959], [0.307, -1.176, 17.862], [4.382, 6.36, 12.942]]}, "run_times": ["melt and quench of 2 cells with the learned potential PET-MAD, 64 runs (161 atoms): 1,942 to 5,912 s each on 4 vCPUs (AMD EPYC, Intel Xeon).", "r²SCAN relaxation, 128 runs (161 atoms): 113 to 760 s each on 16 vCPUs (AMD EPYC, Intel Xeon).", "HSE06 single point, 4 runs (161 atoms): 579 to 783 s each on 16 vCPUs (AMD EPYC, Intel Xeon)."]}